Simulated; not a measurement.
{"formula": "GaAlP2", "space_group": "I-42d", "property": "Seebeck coefficient against doping and temperature", "of": {"carriers": "electrons"}, "method": {"name": "Boltzmann equation at a constant relaxation time, on r²SCAN's bands with spin–orbit coupling", "program": "The DFT code and BoltzTraP2 26.3.1"}, "notes": ["BoltzTraP2 interpolated the bands from 332 k-points that symmetry leaves distinct, and misses further points near the edges by about 2 meV.", "Each mass is that of one parabolic band with as many electrons and the same conductivity or Seebeck coefficient.", "The values without an axis are for grains of all orientations side by side.", "While one sign of carrier conducts, the coefficient depends on how the relaxation time changes with energy, and not on its length. The second set of values has scattering in proportion to the density of states, which in doped crystals missed measurements by more, nearly always falling short, and sometimes had the wrong sign.", "Doping only moves the Fermi level in the static crystal's bands, which is crude at 10²¹ per cm³. Phonon drag and polarons are left out, and whether the crystal can be so doped or so heated isn't calculated.", "The remaining notes are on the crystal's structure and ground state.", "The gap in r²SCAN is typically 20 to 30% too narrow, by our tests."], "caution": "Some of these results are doubtful; see the notes after them.", "structure": {"cell": {"a": 5.465, "c": 10.935}, "sites": [["Ga", "4a", 0, 0, 0], ["Al", "4b", 0, 0, 0.5], ["P", "8d", 0.2496, 0.25, 0.125]], "relaxed_in": "r²SCAN", "starting_structure": "a calculated one from the Alexandria database"}, "values": {"net_doping_per_cm3": [1e+18, 1e+19, 1e+20, 1e+21], "seebeck_coefficient_microvolt_per_K": {"300 K": [-498, -302, -126, -37], "600 K": [-591, -393, -205, -75], "900 K": [-651, -453, -261, -110]}, "seebeck_coefficient_with_scattering_by_density_of_states_microvolt_per_K": {"300 K": [-434, -245, -89, -11], "600 K": [-533, -336, -152, -33], "900 K": [-587, -390, -199, -56]}, "seebeck_coefficient_by_axis_microvolt_per_K": {"a": {"300 K": [-495, -300, -127, -41], "600 K": [-592, -395, -207, -80], "900 K": [-655, -457, -265, -116]}, "c": {"300 K": [-504, -307, -126, -30], "600 K": [-588, -391, -200, -64], "900 K": [-642, -444, -251, -97]}}, "conductivity_over_relaxation_time_1e18_per_ohm_m_s": {"300 K": [0.074, 0.74, 7.1, 57], "600 K": [0.069, 0.68, 6.6, 56], "900 K": [0.064, 0.64, 6.3, 55]}, "conductivity_over_relaxation_time_by_axis_1e18_per_ohm_m_s": {"a": {"300 K": [0.075, 0.74, 7.0, 59], "600 K": [0.069, 0.69, 6.7, 59], "900 K": [0.065, 0.65, 6.4, 59]}, "c": {"300 K": [0.072, 0.73, 7.1, 52], "600 K": [0.068, 0.68, 6.6, 50], "900 K": [0.062, 0.62, 6.0, 48]}}, "undoped_seebeck_coefficient_microvolt_per_K": {"900 K": -155}, "undoped_seebeck_coefficient_with_scattering_by_density_of_states_microvolt_per_K": {"900 K": -478}, "undoped_seebeck_coefficient_by_axis_microvolt_per_K": {"a": {"900 K": -167}, "c": {"900 K": -131}}, "undoped_conductivity_over_relaxation_time_1e18_per_ohm_m_s": {"900 K": 0.0001}, "undoped_conductivity_over_relaxation_time_by_axis_1e18_per_ohm_m_s": {"a": {"900 K": 0.0001}, "c": {"900 K": 0.0001}}, "undoped_carriers_of_each_sign_per_cm3": {"900 K": 930000000000000.0}, "fermi_level_above_the_conduction_band_bottom_eV": {"300 K": [-0.08, -0.02, 0.07, 0.31], "600 K": [-0.22, -0.1, 0.04, 0.3], "900 K": [-0.39, -0.21, -0.01, 0.28]}, "conductivity_mass_in_electron_masses": {"300 K": [0.38, 0.38, 0.4, 0.5], "600 K": [0.41, 0.41, 0.42, 0.5], "900 K": [0.44, 0.44, 0.45, 0.51]}, "seebeck_mass_in_electron_masses": {"300 K": [1.0, 1.0, 1.0, 1.3], "600 K": [1.1, 1.1, 1.1, 1.3], "900 K": [1.1, 1.1, 1.1, 1.4]}, "highest_power_factor_over_relaxation_time_1e10_W_per_m_K2_s": {"300 K": 11, "600 K": 32, "900 K": 67}, "doping_at_that_power_factor_per_cm3": {"300 K": 8e+19, "600 K": 4e+20, "900 K": 1e+21}, "seebeck_coefficient_at_that_power_factor_microvolt_per_K": {"300 K": -139, "600 K": -120, "900 K": -110}, "gap_of_these_bands_eV": 1.89}, "ground_state": {"method": "r²SCAN", "program": "dft", "energy_above_hull_meV_per_atom": 4, "magnetic_order": "none"}, "notes_on_the_results": {"notes": ["The bands have a gap of 1.89 eV, against a gap of 1.91 eV without spin–orbit coupling.", "Within 0.3 eV of their bottom, the conduction bands have minima at Γ (one valley) and at the zone-boundary point k = (0, 0, 1) (one valley, shared by 2 bands, 0.01 eV higher). Here k is in the reciprocal axes of the conventional cell. Valleys with a barrier of under 15 meV between them count as one.", "The undoped values hang on the gap, and the coefficient above all on the assumption that electrons and holes have the same relaxation time. At 900 K they hold only for a perfect crystal, since a real one's defects can outnumber so few carriers. At 900 K the coefficient can be tens of μV/K off, since the sums count no state over 18 kT from the Fermi level. At 300 and 600 K the gap is too wide for the sums to give them.", "The highest power factor is sought among the dopings of 10¹⁷ to 10²¹ per cm³ that give the coefficient the carriers' own sign, and leave the Fermi level within 0.5 eV of the gap. At 900 K it is still rising at one of those limits."], "on_the_method": {"known_error": "In our only tests with gaps over 1 eV in r²SCAN, on three oxides and TiCoSb, whose gaps reach 2.2 eV, it fell short of all 14 measured coefficients, typically by a third."}}, "run_times": {"this_property": ["r²SCAN+SOC single point with band energies, 4 runs (8 atoms, 75 k-points): from 8 s (bands at 22 k-points) to 32 s (bands at 199 k-points) on 16 vCPUs, summing to 78 s.", "BoltzTraP2, band interpolation and Boltzmann transport (8 atoms, 18 bands, 332 irreducible k-points): 15 s on 4 vCPUs (Intel Xeon).", "BoltzTraP2, band interpolation and search for valleys (8 atoms, 18 bands, 332 irreducible k-points): 17 s on 4 vCPUs (Intel Xeon).", "Together these used 23 vCPU-minutes."]}}